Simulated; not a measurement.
{"fragment": "AlH(CH3)", "formula": "AlCH4", "face": "RhAl(110)", "about": "Part of a network of reactions for the thermal atomic layer deposition of RhAl on itself. The slab was cut from the crystal at rev-vdW-DF2's lattice (a = 2.990 Å), and is 6.4 Å thick, with its lowest 50% of atoms held and Al and Rh outermost. In rev-vdW-DF2 it had the lowest surface energy of 8 endings of 5 low-index faces that aren't polar, each in its smallest cell, at chemical potentials midway between those of the film's equilibria with its two neighbouring solids. In rev-vdW-DF2's tests of this slab with Cl, CO and an adatom, a finer k-mesh than the energies' moved an energy of adsorption by up to 0.04 eV (2.3%), a wider cell (where the site was the same) by 0.009 eV (0.5%), and more held layers by 0.06 eV (3.7%), where the percentages are of those energies' mean size.", "method": "Plane-wave PAW DFT. rev-vdW-DF2 made the structures and vibrations, from starts that learned potentials proposed, and r²SCAN+rVV10, optB88-vdW and RPBE are single points on those structures. optB88-vdW is close kin to rev-vdW-DF2, so their agreement shows little, and RPBE has no dispersion, so it binds large fragments too weakly. A star marks what is adsorbed. Each fragment is alone in its cell on a clean face, where a film that grows is crowded and rough. Energies are electronic, with no zero-point energy unless they say so. The slab is Al32Rh32, with its lowest 32 atoms held, in a cell of 1.01 nm² by 25 Å, with a dipole correction. Its k-mesh is 2×2 shifted for structures and 3×3 for energies, which are extrapolated from a Gaussian smearing of 0.2 eV. Each energy had a search for lower electronic states. rev-vdW-DF2's also tested for a magnet, and the other methods have spin only where it found one. Free molecules and solids were relaxed in rev-vdW-DF2 too, in cells and meshes of their own, and each method has one cutoff for them and the slab. Atoms count as bonded within 1.22 times the sum of their covalent radii plus 0.1 Å, and hollows of different stacking aren't told apart. Wavenumbers are with the slab held still, so by the reduced mass the stretch of a bond to one of its atoms is too low, by up to about half where that atom is much the lighter.", "search": "The learned potential PET-MAD relaxed 40 starts, which were made by docking it at random sites. It then tried 16 changes to the lowest. Another learned potential relaxed 96 more starts. DFT relaxed 5 of the proposed structures. Its state came from none of those searches' starts, but from a second search or a saddle's descent.", "known_errors": ["Against 9 binding energies of H, O and small molecules on Ru, Rh and Ir, derived from measurements, the mean absolute error was 0.33 eV (29% of the mean size) in rev-vdW-DF2, 0.49 (43%) in r²SCAN+rVV10, 0.33 (29%) in optB88-vdW and 0.29 (25%) in RPBE. In rev-vdW-DF2, all of them were too strong. RPBE's error is mostly that of NH₃ and two alkanes, which it binds too weakly or not at all. In rev-vdW-DF2, 7 differences between them of over 0.2 eV (0.61 on average) were 25% off, and 100% had the right sign. So rev-vdW-DF2 missed our pass mark (0.2 eV and 25%, with differences under 50% off and 85% right in sign). Trends between faces are barely tested. No measured case had a halogen, a precursor or a large ligand, or was on Mo or a compound.", "In all 26 whole reactions that were checked against tabulated enthalpies (of metal halides, carbonyls and RuO₄), all four methods put the way from the gaseous precursor to the film too far uphill, by a mean 1.6 to 1.9 eV a molecule (47% to 57% of the mean size). Their spread doesn't show this error, and how it's shared among the steps is unknown.", "A random 75 early fragments were searched again, about three times as hard and from another seed. In rev-vdW-DF2 that found a state over 0.1 eV lower (3% of a mean formation energy) in 6 of them, by at most 0.8 eV. The larger ones among them had had about 50 to 65 starts on PET-MAD, where later ones have 112."], "first_starts_that_became_something_else_on_PET-MAD": {"Al(CH3)* + H*": 26, "Al* + CH3* + H*": 1}, "formation_energy_eV": {"reaction": "Al(solid) + CH4(g) → AlH(CH3)*", "rev-vdW-DF2": -1.36, "r²SCAN+rVV10": -1.55, "optB88-vdW": -1.4, "RPBE": -0.94, "range": "0.61 eV, 46% of their mean size (0.19 eV without RPBE)", "signs": "agree"}, "in_rev-vdW-DF2": {"bonded": "Al to 2 Al and 2 Rh; H to 1 Rh", "bonds_to_the_slab_Å": {"Al1–Rh(s)": [2.41, 2.5], "Al1–Al(s)": [2.94, 2.94], "H6–Rh(s)": [1.64]}, "own_bonds_Å": {"Al1–C2": 1.95, "C2–H3": 1.1, "C2–H4": 1.1, "C2–H5": 1.1}, "bader_charge_e": 0.91, "bader_charges_e": {"Al1": 1.89, "C2": -0.74, "H3": 0.01, "H4": 0.01, "H5": 0.01, "H6": -0.28}, "work_function_eV": {"clean": 5.05, "with_it": 4.71}, "d_band_centre_of_the_bonded_atoms_when_clean_eV": -1.61, "largest_move_of_a_slab_atom_Å": 0.19, "wavenumbers_cm-1": "50 77 90 155 182 236 250 547 614 654 658 1174 1391 1396 1755 2935 3006 3025", "poses_and_their_eV_above_it_on_the_structures_mesh": [["Al to 2 Al and 2 Rh; H to 1 Rh", 0.0], ["Al to 2 Al and 2 Rh; H to 1 Al", 0.62]], "structure_Å": "Al1 0.00 0.00 1.89; C2 0.02 0.01 3.84; H3 0.58 0.87 4.24; H4 0.49 -0.91 4.22; H5 -1.01 0.05 4.23; H6 -1.16 -1.66 1.59; Al(s) -1.84 1.19 -0.07; Al(s) 1.73 -1.34 -0.07; Rh(s) -0.95 -1.34 0.00; Rh(s) 0.78 1.10 -0.11"}, "notes_on_the_results": {"doubts": ["It is 0.62 eV higher in rev-vdW-DF2 in the lowest pose found with no bond past the usual limit."]}, "run_times": ["a search for a fragment's poses with the learned potential PET-MAD (70 atoms): 108 s on 16 vCPUs (AMD EPYC).", "relaxations with a learned potential, and not DFT (70 atoms): 5 s on one shared H100.", "rev-vdW-DF2 relaxation of a slab, 6 runs (64 to 70 atoms): 21 to 129 s each on 16 vCPUs (AMD EPYC, Intel Xeon).", "rev-vdW-DF2 single point on a slab, with a search for lower electronic states, 3 runs (64 to 70 atoms): 12 to 310 s each on 16 vCPUs (AMD EPYC, Intel Xeon).", "r²SCAN+rVV10 single point on a slab, with a search for lower electronic states, 2 runs (64 to 70 atoms): 72 to 124 s each on 16 vCPUs (AMD EPYC).", "optB88-vdW single point on a slab, with a search for lower electronic states, 2 runs (64 to 70 atoms): 21 to 56 s each on 16 vCPUs (AMD EPYC).", "RPBE single point on a slab, with a search for lower electronic states, 2 runs (64 to 70 atoms): 18 to 27 s each on 16 vCPUs (AMD EPYC).", "rev-vdW-DF2 force constants of an adsorbate by finite differences in the DFT code (70 atoms): 1,060 s on 16 vCPUs (Intel Xeon)."]}